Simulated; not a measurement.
{"formula": "Ca3La2Ir3O14", "space_group": "C2/m", "property": "magnetic moments under pressure", "method": {"name": "r²SCAN, from cells of slightly less and more volume with the shape and atoms relaxed, at 0 K", "program": "dft", "known_error": "In our tests of r²SCAN on three strongly magnetic metals, the net moment's fall with pressure was within 12% of the measured one in two of them, but three times too small in YFe₂, and in 29 crystals whose d ln m/d ln V was 1 or more, another meta-GGA found no magnetic order in half, and typically differed by a factor of two in the rest."}, "notes": ["Those differ slightly, which adds to the error of any difference between the runs, and can by itself fail a check.", "The values leave out spin–orbit coupling.", "The remaining notes are on the crystal's structure and ground state.", "Without a U, r²SCAN can turn an insulating oxide or halide with moments into a metal.", "The magnetic orders were compared without spin–orbit coupling, which is strong on Ir, and can change which is lowest.", "r²SCAN can give a metal moments that are too large, or that the real one lacks, and can choose the wrong order."], "structure": {"cell": {"a": 12.807, "b": 7.485, "c": 7.398, "beta": 124.96}, "sites": [["Ca", "2a", 0, 0, 0], ["Ca", "2b", 0, 0.5, 0], ["Ca", "2c", 0, 0, 0.5], ["La", "4e", 0.25, 0.25, 0], ["Ir", "2d", 0, 0.5, 0.5], ["Ir", "4f", 0.25, 0.25, 0.5], ["O", "4i", 0.1204, 0, 0.8661], ["O", "4i", 0.1939, 0, 0.4701], ["O", "4i", 0.4082, 0, 0.1854], ["O", "8j", 0.1126, 0.2959, 0.542], ["O", "8j", 0.1365, 0.2671, 0.1882]], "relaxed_in": "r²SCAN", "starting_structure": "a guess, made by putting other elements into another crystal's structure, and relaxing or resizing it with learned potentials"}, "values": {"log_moment_slope_with_log_volume": 0.25, "hydrostatic_bulk_modulus_GPa": 150}, "ground_state": {"method": "r²SCAN", "program": "dft", "energy_above_hull_meV_per_atom": 0, "magnetic_order": "antiferromagnetic"}, "notes_on_the_results": {"notes": ["With 2% less and more volume (steps of 0.02 in ln V), and the shape and atoms relaxed, in the same magnetic order, the pressure changes by +3.13 and −2.87 GPa, which is a bulk modulus of 150 GPa. Each 1% of volume changes a by 0.31%, b by 0.25% and c by 0.37%, and the angles too.", "The integral of the spin density's size, which is 0.29 μB per atom, changes by −0.50% when squeezed and by +0.49% when stretched, so d ln m/d ln V is 0.25.", "The remaining notes are on the crystal's structure and ground state.", "Spin–orbit coupling takes the ground state's density of states at the Fermi level from 0.07 to 0.17 per eV per atom."]}, "run_times": {"this_property": ["r²SCAN relaxation in a fixed cell, 6 runs (44 atoms, 160 k-points, spin-polarised): from 2.0 min (2 steps) to 4.5 min (5 steps) on 16 vCPUs (AMD EPYC), summing to 18 min.", "r²SCAN relaxation in a fixed cell (44 atoms, 160 k-points, spin-polarised, 5 steps): 55 min on 16 vCPUs (AMD EPYC).", "Together these used 19 vCPU-hours."]}}